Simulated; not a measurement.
{"formula": "SrNi2Si", "space_group": "P6_3/mmc", "property": "plasma frequency and Fermi velocity", "method": {"name": "r²SCAN", "program": "The DFT code and BoltzTraP2 26.3.1", "known_error": "In our tests on 28 metals, its plasma frequencies missed the measured ones by 13% in the median and were mostly too high, most of all in the magnets Fe and FeSn, at 1.7 and 2.6 times the measured."}, "notes": ["BoltzTraP2 interpolated the bands from 714 irreducible k-points. The sums over the Fermi surface are at 300 K, without spin–orbit coupling. The plasma frequency is Drude's, unscreened. All electrons are taken to have one mean free path λ, which isn't calculated. Correlations that make electrons heavier are left out."], "values": {"plasma_frequency_eV": 5.41, "rms_fermi_velocity_1e5_m_per_s": 6.1, "resistivity_times_mean_free_path_1e-16_ohm_m2": 10.7, "lowest_plasma_frequency_eV": 1.49, "highest_plasma_frequency_eV": 6.54, "resistivity_times_mean_free_path_along_best_axis_1e-16_ohm_m2": 7.4, "resistivity_times_mean_free_path_along_worst_axis_1e-16_ohm_m2": 107}, "structure": {"cell": {"a": 4.007, "c": 10.517}, "sites": [["Sr", "2c", "1/3", "2/3", 0.25], ["Ni", "4f", "1/3", "2/3", 0.533], ["Si", "2a", 0, 0, 0]], "relaxed_in": "r²SCAN", "starting_structure": "a calculated one from the Alexandria database"}, "ground_state": {"method": "r²SCAN", "program": "dft", "energy_above_hull_meV_per_atom": 13, "magnetic_order": "none"}, "notes_on_the_results": {"notes": ["The plasma frequency is 6.54 eV in the ab plane and 1.49 along c, with a root mean square of 5.41. On their own k-mesh, these sums have 0.55 states per eV and atom at the Fermi level.", "The resistivity times λ is 7.40 × 10⁻¹⁶ Ω m² in the ab plane and 107 along c, with a harmonic mean of 10.7.", "The remaining notes are on the crystal's structure and ground state.", "The crystal lies 13 meV per atom above another structure of this formula, one from OQMD in space group Pmmn."]}, "run_times": {"this_property": ["r²SCAN single point with band energies, 2 runs (8 atoms, 400 k-points): 24 s (bands at 57 k-points) and 32 s (bands at 120 k-points) on 4 vCPUs (Intel Xeon).", "r²SCAN single point with band energies, 5 runs (8 atoms, 400 k-points): from 6 s (bands at 280 k-points) to 12 s (bands at 320 k-points) on 16 vCPUs (Intel Xeon), summing to 46 s.", "BoltzTraP2, band interpolation and Boltzmann transport, 4 runs (8 atoms, 4 bands): from 4 s (120 irreducible k-points) to 9 s (714 irreducible k-points) on 4 vCPUs (AMD EPYC), summing to 26 s.", "Together these used 18 vCPU-minutes."]}}